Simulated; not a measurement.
{"material": "amorphous B₅₃Si₄₇ oxynitride with 32% N", "nominal_atomic_percent": {"B": 21.24, "N": 19.18, "O": 40.75, "Si": 18.83}, "how_its_cells_were_made": "The learned potential PET-MAD-S 1.6 cooled 6 melts of about 101 atoms (starting temperature 3900 to 4300 K) at 110 to 120 K/ps, with its pressure corrected to DFT's, to 45% of their starting temperature, and then to 300 K in a few ps. VASP, in r²SCAN+rVV10 without spin, then relaxed each glass's atoms and volume at 0 K. Springs kept the hot anions from pairing. So fast a quench leaves more disorder than a real glass has, and the composition may really crystallise or unmix.", "cell": "Number 1 of 6. One cell's values scatter about the glass's.", "atoms_in_the_cell": {"B": 21, "N": 19, "O": 41, "Si": 19}, "structure": {"method": "A learned potential's quench, last relaxed in r²SCAN+rVV10 by our DFT code.", "cubic_cell_side_angstrom": 10.586, "positions_angstrom": {"B": [[2.92, 7.35, 7.86], [5.16, 0.2, 4.92], [0.76, 10.41, 4.66], [2.22, 4.17, 6.5], [1.95, 8.74, 2.04], [8.29, 9.74, 1.07], [4.08, 5.2, 7.07], [5.27, 0.75, 7.25], [5.78, 4.11, 5.17], [10.41, 0.01, 8.26], [1.7, 2.27, 10.35], [5.02, 3.54, 0.73], [10.08, 3.67, 3.17], [5.5, 9.43, 9.07], [6.77, 0.49, 2.82], [7.21, 8.42, 5.37], [8.59, 4.15, 5.26], [9.29, 7.59, 6.24], [7.41, 8.96, 7.67], [9.2, 5.13, 1.45], [0.57, 6.67, 1.8]], "N": [[2.64, 8.62, 7.19], [0.98, 7.79, 2.63], [9.3, 4.22, 6.57], [5.89, 0.36, 6.08], [0.61, 9.96, 9.3], [1.43, 6.02, 0.75], [8.07, 8.27, 6.54], [8.21, 5.46, 0.43], [9.75, 6.4, 1.88], [4.94, 5.09, 5.88], [10.14, 10.0, 4.03], [5.47, 0.66, 3.49], [7.17, 4.07, 5.63], [7.93, 8.41, 0.56], [4.07, 6.62, 7.41], [7.04, 10.29, 1.63], [9.83, 3.86, 1.76], [4.94, 0.03, 8.55], [0.64, 1.53, 0.46]], "O": [[2.38, 3.16, 5.63], [9.52, 10.27, 0.98], [10.14, 7.34, 10.01], [1.15, 3.52, 10.21], [0.62, 3.04, 3.6], [8.85, 3.09, 10.11], [3.57, 5.98, 2.55], [3.86, 10.17, 5.0], [3.11, 2.14, 3.35], [1.35, 0.96, 4.94], [7.39, 4.72, 8.53], [3.82, 4.23, 0.53], [1.23, 5.1, 6.34], [1.51, 9.13, 4.8], [8.79, 0.8, 5.84], [9.72, 1.17, 8.29], [6.27, 8.55, 8.27], [7.6, 9.26, 4.38], [4.58, 2.0, 7.47], [5.3, 3.37, 4.16], [1.54, 9.72, 1.22], [7.89, 10.18, 8.09], [3.62, 7.5, 4.96], [6.09, 7.64, 5.29], [2.42, 0.6, 7.76], [9.98, 6.87, 7.14], [3.14, 4.33, 7.52], [5.12, 2.6, 1.69], [0.23, 9.99, 7.05], [2.06, 6.97, 8.87], [0.15, 5.18, 8.78], [5.32, 9.09, 10.39], [5.71, 7.85, 2.16], [9.11, 4.16, 4.01], [2.95, 1.85, 9.91], [7.93, 1.02, 3.41], [6.12, 3.75, 10.52], [9.79, 7.45, 4.9], [3.97, 6.89, 0.4], [7.5, 2.29, 7.69], [3.28, 8.67, 2.32]], "Si": [[0.83, 6.34, 9.71], [3.05, 8.9, 5.51], [0.41, 10.46, 0.34], [8.59, 0.01, 4.46], [4.83, 6.8, 5.84], [6.33, 8.85, 1.03], [1.64, 9.78, 7.91], [10.44, 5.31, 7.18], [0.12, 8.36, 3.98], [7.61, 4.2, 10.06], [7.75, 3.83, 7.23], [8.91, 7.05, 0.47], [1.87, 2.37, 4.34], [3.11, 5.6, 0.97], [4.73, 2.18, 3.2], [3.67, 1.21, 8.6], [4.19, 7.39, 1.96], [8.36, 0.97, 7.38], [10.28, 2.99, 0.34]]}}, "density": {"method": "The volume that VASP's r²SCAN+rVV10 gave after the learned potential's quench.", "known_error": "It was 4% from the measured density (root mean square) in 45 oxide glasses and dense films.", "g_per_cm3": 2.36}, "thermal_conductivity": {"method": "Calculated by the harmonic theory of Allen and Feldman, in r²SCAN+rVV10 without spin, by our plane-wave PAW DFT code. That relaxed the cell's atoms again at its volume, to 0.003 eV/Å, and found its force constants by perturbation theory, at 500 eV and Γ. They were interpolated to 4×4×4 wavevectors, with the long-ranged forces of the Born charges. A mode's diffusivity sums its couplings to the others by the heat flux, and we gave that sum's delta function a Gaussian's standard deviation of 2 meV, which is four spacings of the lower half of the modes. The modes have Bose–Einstein statistics, and the structure is frozen at every temperature. Anharmonicity, the long free paths of sound waves, any electrons' heat and a film's interfaces are left out.", "known_error": "It usually reads low, and it failed its check on films. For about 55 bulk oxide glasses at room temperature, it gave a median 0.8 of the measured value, and 0.65 to 1.1 for eight in ten. About a quarter of those were measured as diffusivities, which we multiplied by our own heat capacities. For 19 oxide and nitride films the median was 0.8 too, but that range was 0.5 to 1.6, and it predicted the changes between one laboratory's films no better than assuming none. In–Zn and In–Ga–Zn oxides read 0.45 to 0.75, and no oxide of Hf or Zr could be checked. Other temperatures are nearly unchecked, and the cold values can be much lower still, as Si₃N₄'s was at 100 K.", "at_300_k_w_per_m_k": 0.893, "along_x_y_and_z_at_300_k_w_per_m_k": [1.11, 0.744, 0.828], "by_temperature_w_per_m_k": {"100 K": 0.403, "150 K": 0.577, "200 K": 0.709, "250 K": 0.811, "300 K": 0.893, "400 K": 1.01, "500 K": 1.09, "600 K": 1.15}}, "dielectric_response": {"method": "Perturbation theory in r²SCAN+rVV10 by our DFT code, on a shifted 2×2×2 mesh, with the ions' part from the harmonic modes at Γ. One soft mode can dominate that part in a cell.", "known_error": "These weren't themselves checked against measurements. In 356 oxide cells both constants were a median 2% above those of a method in VASP, whose static constant erred by about 25% against measured oxides. That one was 1.6 to 1.8 times too high for five of nine films with much La or Zr, and only 0.4 to 0.6 of the four highest measured constants, those of Nb₂O₅, SrTa₂O₆, LaLuO₃ and a bismuth borate.", "electronic_dielectric_constant": 2.71, "static_dielectric_constant": 4.77, "mean_born_charges_e": {"B": 2.17, "N": -1.96, "O": -1.7, "Si": 3.23}}, "run_times": ["r²SCAN+rVV10 relaxation, perturbation theory with a field and Allen–Feldman sums in our DFT code (100 atoms): 332 s on 16 vCPUs (AMD EPYC)."]}